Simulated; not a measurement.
{"material": "amorphous SiO₂/largely crystalline HfO₂ with an oxide layer of 75% Sn and 25% Na", "family": "dipole layers between amorphous silica and largely crystalline hafnia", "design": {"dopant": "Na", "codopant": "Sn", "share": 75}, "added_cations_1e14_per_cm2": {"Na": 1.81, "Sn": 5.44}, "method": "Learned potentials made this structure. NEP89 quenched the two films, and PET-MAD relaxed them, and then, with every mass set to 25 u, melted the middle of the stack at 5000 K, held it at 3200 K for 4.5 ps, cooled it to 1400 K in 9 ps and then to 100 K, and relaxed it. r²SCAN at 500 eV (PAW, Γ point, dipole correction) then relaxed it for up to 12 steps, towards 0.12 eV/Å. Atoms tagged 0 stayed where the potentials put them, and those tagged 2 moved as one body. The undoped stacks' and crystalline oxides' values were calculated beforehand in the DFT code, with the same PAW files. A threshold shift is the vacuum step of a blank, which is the same stack with a layer of HfO₂, less this stack's.", "check_against_measurements": "This method missed its check: for six elements, differences between mean shifts were 0.32 V off, where 0.25 was allowed and predicting no change gives 0.44. That supports a large change's direction, and not its size. The other quantities are unchecked. No measured shift was compared for Na. No measured shift was compared for Sn.", "limits": "There is no silicon channel, gate metal or fixed charge, and the layer was put at the interface by hand. The potentials have no explicit long-range electrostatics. PET-MAD's energies favour large dipoles more than r²SCAN's do, so it probably exaggerates differences between layers. The slab's free faces can set its gap. The melt's height is fixed by an assumed volume for each oxide, which the added thickness mostly repeats.", "note": "This is one small glass. Its step scatters from glass to glass by 0.6 to 1.2 V, depending on the layer, so only the mean of many is a prediction. A state's shares are as the DFT code divides it among the atoms, and another division would give other shares.", "zero_of_the_shifts": "The blank only adds HfO₂ to HfO₂, which should shift nothing, yet its vacuum step lies 0.26 ± 0.05 V from that of the stack with no layer, for an unknown cause. So the zero of these shifts is unsure by about that much, and those from the blank were mostly more negative than the measured ones.", "threshold_shift_of_all_cells_V": {"mean": -0.454, "standard_error": 0.077, "cells": 123, "mean_from_the_stack_with_no_layer": -0.196}, "r2SCAN": {"vacuum_step_hafnia_less_silica_eV": -1.497, "slab_gap_eV": 2.609, "highest_filled_state_shares": {"Si": 0.01, "O": 0.95, "Hf": 0.04, "Sn": 0.0, "Na": 0.0}, "lowest_empty_state_shares": {"Si": 0.03, "O": 0.58, "Hf": 0.01, "Sn": 0.36, "Na": 0.02}, "threshold_shift_V": 0.124, "largest_force_left_eV_per_angstrom": 0.102, "dopants": {"Na": {"effective_coordination_number": 4.48, "oxygen_bond_angstrom": 2.481, "share_of_its_oxygens_on_Si": 0.11, "share_of_its_oxygens_on_Hf": 0.89}, "Sn": {"effective_coordination_number": 4.62, "oxygen_bond_angstrom": 2.026, "share_of_its_oxygens_on_Si": 0.46, "share_of_its_oxygens_on_Hf": 0.5}}, "Si_O_Si_bridges": 41, "oxygens_on_one_Si": 14, "O_O_bonds": 0}, "structure_from_the_learned_potentials": {"cell_angstrom": [10.5, 10.5, 29.0], "elements": "Si Si Si O Si O Si O O O O Si Si Si Si O O Si O Si Si O O Si O Si O O Si O O Si O Si O Si Si O Si Si Si O O O O O O O O Si O O O O Si O O O O O O O O O O O O O O O O O O Hf Hf O O O O O O O O O Hf O O O O O O O O Hf O O O Hf O Hf O O Hf O Hf Hf Hf O O O Hf O O Hf Hf O O Hf O O Hf Hf O O O Hf Hf O O Hf Hf O Hf O O O O Hf Hf O O Hf O O Sn O Sn Sn Sn O Na O O O O O O Sn O O O Na O O Sn", "tags": "101111000111011101011101101001101000010001110000010101001001000001010111211112112111222122212111221211221122222222112222112121111211212112121221111111111111111111111", "positions_angstrom": [[2.628, 6.603, 11.433], [4.583, 10.281, 6.151], [5.437, 6.178, 11.13], [8.851, 0.688, 9.802], [5.221, 10.329, 15.367], [8.409, 3.788, 10.075], [7.96, 3.932, 8.537], [3.571, 0.845, 5.393], [2.392, 4.998, 7.655], [1.553, 3.26, 13.892], [5.756, 6.843, 9.687], [8.326, 6.583, 11.894], [2.43, 1.911, 5.91], [2.225, 1.474, 10.915], [4.555, 3.09, 10.496], [3.168, 0.599, 9.912], [4.439, 0.126, 7.754], [0.9, 4.373, 12.92], [9.932, 1.533, 7.41], [8.778, 3.585, 11.625], [2.034, 10.362, 15.805], [4.161, 6.698, 11.993], [4.771, 2.489, 8.932], [10.145, 0.069, 10.556], [5.198, 4.563, 10.813], [3.667, 1.329, 8.556], [3.0, 6.392, 9.846], [2.744, 3.464, 5.482], [8.448, 7.494, 6.708], [10.414, 5.288, 13.737], [0.759, 1.188, 10.227], [3.612, 7.319, 6.438], [1.9, 5.28, 12.039], [7.721, 10.218, 5.97], [0.664, 5.128, 5.789], [2.115, 6.365, 8.487], [6.062, 6.389, 8.177], [10.399, 3.353, 11.974], [2.249, 4.91, 6.03], [8.604, 1.15, 8.263], [9.87, 1.815, 5.806], [2.055, 1.042, 12.439], [10.369, 9.024, 10.075], [8.834, 6.843, 10.365], [9.361, 3.34, 5.468], [0.924, 1.578, 5.341], [7.606, 2.42, 8.078], [9.434, 7.773, 7.986], [8.337, 8.736, 5.668], [9.966, 7.557, 9.454], [4.711, 6.505, 7.316], [2.911, 2.976, 10.731], [7.852, 10.403, 7.582], [3.576, 10.254, 15.257], [9.651, 4.77, 6.212], [9.295, 4.494, 7.784], [0.664, 6.512, 9.215], [6.132, 10.405, 5.624], [3.072, 6.178, 5.382], [6.699, 6.731, 12.022], [4.128, 8.732, 5.852], [7.008, 7.414, 7.402], [8.808, 6.131, 5.878], [6.715, 4.896, 8.166], [2.352, 7.602, 7.448], [5.752, 1.15, 16.14], [8.712, 0.802, 5.226], [10.08, 10.409, 12.229], [2.51, 1.845, 7.537], [5.213, 2.06, 11.56], [5.897, 0.074, 13.865], [8.403, 5.001, 12.282], [8.701, 1.702, 23.7], [5.695, 5.246, 18.175], [8.531, 10.462, 19.596], [2.027, 1.468, 19.545], [1.002, 7.705, 14.604], [8.67, 3.452, 21.746], [8.627, 7.977, 15.504], [9.828, 3.443, 18.018], [1.016, 8.688, 23.774], [4.606, 8.699, 20.128], [7.272, 3.19, 17.484], [4.579, 5.195, 20.012], [4.825, 5.19, 22.23], [8.704, 8.694, 23.71], [8.668, 10.441, 21.754], [2.1, 5.163, 19.954], [5.945, 3.443, 21.934], [3.455, 1.694, 23.712], [8.673, 6.952, 21.744], [7.297, 5.122, 19.458], [0.7, 6.946, 21.945], [3.266, 3.422, 19.611], [7.312, 8.674, 19.879], [9.793, 7.009, 18.091], [3.456, 8.685, 23.7], [7.414, 6.943, 23.326], [4.533, 1.706, 20.132], [10.08, 5.198, 22.231], [8.331, 5.338, 15.669], [9.375, 1.976, 14.98], [7.409, 3.448, 23.326], [3.421, 6.923, 21.752], [8.438, 6.935, 19.582], [3.192, 6.928, 19.68], [10.081, 8.693, 22.243], [3.415, 10.447, 21.755], [3.416, 3.434, 21.746], [3.454, 5.181, 23.706], [10.081, 1.695, 22.238], [1.014, 1.696, 23.768], [1.011, 5.196, 23.764], [7.412, 10.445, 23.334], [5.86, 8.769, 18.448], [4.745, 3.393, 18.154], [0.693, 3.445, 21.948], [2.165, 10.441, 23.344], [6.265, 8.691, 23.758], [0.694, 10.443, 21.96], [8.481, 3.413, 19.54], [10.112, 6.423, 15.275], [6.26, 5.194, 23.756], [9.194, 7.592, 12.815], [8.701, 5.202, 23.697], [0.686, 5.17, 18.396], [3.342, 10.475, 19.735], [9.808, 1.721, 20.033], [10.036, 10.442, 18.102], [2.164, 6.937, 23.337], [0.6, 8.586, 18.403], [0.777, 5.424, 16.416], [4.824, 1.695, 22.236], [1.752, 9.167, 16.836], [6.262, 1.7, 23.759], [1.872, 3.504, 18.132], [7.211, 10.357, 18.024], [4.832, 8.689, 22.234], [0.628, 1.843, 18.162], [5.94, 10.444, 21.95], [0.925, 10.315, 14.518], [2.165, 3.441, 23.335], [5.946, 6.94, 21.935], [9.788, 5.197, 20.051], [8.047, 3.387, 15.635], [4.597, 10.444, 18.186], [6.348, 1.848, 13.108], [0.489, 1.6, 13.645], [0.432, 8.672, 13.021], [7.073, 7.109, 17.914], [8.586, 10.234, 16.075], [1.814, 6.91, 18.223], [5.606, 5.684, 16.16], [9.818, 8.699, 20.086], [4.551, 7.023, 18.189], [1.618, 1.251, 16.512], [8.087, 2.265, 12.238], [6.982, 7.029, 15.864], [7.272, 1.76, 19.664], [1.776, 7.936, 11.761], [2.073, 8.868, 19.746], [2.832, 7.022, 16.126], [5.769, 8.883, 16.046], [6.52, 3.266, 14.413], [5.915, 1.629, 18.092]]}, "structure_after_r2SCAN": {"cell_angstrom": [10.5, 10.5, 29.0], "elements": "Si Si Si O Si O Si O O O O Si Si Si Si O O Si O Si Si O O Si O Si O O Si O O Si O Si O Si Si O Si Si Si O O O O O O O O Si O O O O Si O O O O O O O O O O O O O O O O O O Hf Hf O O O O O O O O O Hf O O O O O O O O Hf O O O Hf O Hf O O Hf O Hf Hf Hf O O O Hf O O Hf Hf O O Hf O O Hf Hf O O O Hf Hf O O Hf Hf O Hf O O O O Hf Hf O O Hf O O Sn O Sn Sn Sn O Na O O O O O O Sn O O O Na O O Sn", "tags": "101111000111011101011101101001101000010001110000010101001001000001010111211112112111222122212111221211221122222222112222112121111211212112121221111111111111111111111", "positions_angstrom": [[2.69, 6.634, 11.398], [4.583, 10.281, 6.151], [5.486, 6.169, 11.133], [8.867, 0.692, 9.799], [5.444, 10.384, 15.3], [8.436, 3.806, 10.067], [7.96, 3.932, 8.537], [3.571, 0.845, 5.393], [2.392, 4.998, 7.655], [1.698, 3.247, 13.81], [5.788, 6.842, 9.693], [8.386, 6.558, 11.886], [2.43, 1.911, 5.91], [2.251, 1.456, 10.899], [4.587, 3.084, 10.497], [3.179, 0.579, 9.898], [4.439, 0.126, 7.754], [1.014, 4.372, 12.876], [9.932, 1.533, 7.41], [8.889, 3.588, 11.59], [2.255, 10.419, 15.718], [4.215, 6.725, 11.977], [4.771, 2.489, 8.932], [10.156, 0.067, 10.555], [5.219, 4.561, 10.816], [3.667, 1.329, 8.556], [3.036, 6.409, 9.815], [2.744, 3.464, 5.482], [8.448, 7.494, 6.708], [10.549, 5.264, 13.746], [0.774, 1.185, 10.236], [3.612, 7.319, 6.438], [1.981, 5.304, 11.995], [7.721, 10.218, 5.97], [0.664, 5.128, 5.789], [2.115, 6.365, 8.487], [6.062, 6.389, 8.177], [10.509, 3.376, 11.92], [2.249, 4.91, 6.03], [8.604, 1.15, 8.263], [9.87, 1.815, 5.806], [2.12, 0.982, 12.412], [10.368, 9.022, 10.073], [8.844, 6.824, 10.348], [9.361, 3.34, 5.468], [0.924, 1.578, 5.341], [7.606, 2.42, 8.078], [9.434, 7.773, 7.986], [8.337, 8.736, 5.668], [9.97, 7.555, 9.45], [4.711, 6.505, 7.316], [2.948, 2.952, 10.752], [7.852, 10.403, 7.582], [3.798, 10.336, 15.172], [9.651, 4.77, 6.212], [9.295, 4.494, 7.784], [0.674, 6.513, 9.222], [6.132, 10.405, 5.624], [3.072, 6.178, 5.382], [6.759, 6.673, 12.032], [4.128, 8.732, 5.852], [7.008, 7.414, 7.402], [8.808, 6.131, 5.878], [6.715, 4.896, 8.166], [2.352, 7.602, 7.448], [6.005, 1.213, 16.045], [8.712, 0.802, 5.226], [10.125, 10.403, 12.232], [2.51, 1.845, 7.537], [5.294, 2.057, 11.533], [6.1, 0.086, 13.788], [8.519, 4.987, 12.287], [9.026, 1.783, 23.616], [5.996, 5.32, 18.087], [8.844, 10.53, 19.509], [2.348, 1.536, 19.461], [1.153, 7.727, 14.526], [8.996, 3.534, 21.661], [8.866, 8.044, 15.451], [10.122, 3.504, 17.958], [1.341, 8.769, 23.689], [4.925, 8.784, 20.044], [7.54, 3.244, 17.37], [4.901, 5.27, 19.92], [5.15, 5.271, 22.146], [9.029, 8.775, 23.625], [8.993, 10.522, 21.669], [2.423, 5.231, 19.88], [6.27, 3.525, 21.849], [3.78, 1.776, 23.628], [8.998, 7.033, 21.66], [7.611, 5.187, 19.351], [1.026, 7.028, 21.86], [3.583, 3.49, 19.528], [7.628, 8.747, 19.778], [10.079, 7.084, 17.974], [3.781, 8.766, 23.616], [7.74, 7.024, 23.242], [4.86, 1.777, 20.042], [10.406, 5.279, 22.147], [8.527, 5.386, 15.614], [9.516, 2.01, 14.89], [7.734, 3.529, 23.242], [3.746, 7.005, 21.668], [8.749, 7.006, 19.483], [3.499, 7.006, 19.599], [10.406, 8.774, 22.159], [3.74, 10.528, 21.671], [3.741, 3.516, 21.662], [3.779, 5.262, 23.622], [10.406, 1.777, 22.154], [1.339, 1.777, 23.684], [1.336, 5.277, 23.68], [7.737, 10.526, 23.25], [6.158, 8.839, 18.36], [5.049, 3.462, 18.067], [1.018, 3.527, 21.863], [2.49, 10.523, 23.259], [6.59, 8.772, 23.673], [1.019, 10.524, 21.876], [8.788, 3.485, 19.478], [10.327, 6.431, 15.278], [6.585, 5.276, 23.671], [9.269, 7.57, 12.786], [9.026, 5.283, 23.612], [1.004, 5.228, 18.332], [3.652, 10.544, 19.66], [10.125, 1.794, 19.959], [10.341, 10.512, 18.037], [2.489, 7.019, 23.252], [0.902, 8.647, 18.326], [1.08, 5.473, 16.355], [5.149, 1.776, 22.152], [2.027, 9.211, 16.742], [6.587, 1.782, 23.675], [2.177, 3.566, 18.066], [7.511, 10.439, 17.937], [5.157, 8.77, 22.149], [0.923, 1.917, 18.106], [6.265, 10.526, 21.865], [1.075, 10.336, 14.503], [2.49, 3.523, 23.25], [6.272, 7.021, 21.851], [10.1, 5.288, 19.969], [8.207, 3.446, 15.493], [4.893, 10.515, 18.094], [6.486, 1.863, 13.036], [0.61, 1.606, 13.616], [0.485, 8.67, 12.977], [7.361, 7.17, 17.82], [8.883, 10.303, 15.986], [2.107, 6.976, 18.16], [5.842, 5.763, 16.074], [10.131, 8.759, 20.001], [4.848, 7.102, 18.113], [1.852, 1.313, 16.424], [8.233, 2.239, 12.184], [7.205, 7.115, 15.764], [7.587, 1.837, 19.564], [1.827, 7.963, 11.709], [2.386, 8.948, 19.652], [3.086, 7.064, 16.009], [5.999, 8.95, 15.988], [6.677, 3.338, 14.282], [6.208, 1.691, 17.998]]}, "run_times": ["melt and quench of 2 cells with the learned potential PET-MAD, 64 runs (165 atoms): 2,116 to 9,102 s each on 4 vCPUs (AMD EPYC, Intel Xeon).", "r²SCAN relaxation, 128 runs (165 atoms): 138 to 1,027 s each on 16 vCPUs (AMD EPYC, Intel Xeon).", "HSE06 single point, 4 runs (165 atoms): 750 to 912 s each on 16 vCPUs (Intel Xeon)."]}